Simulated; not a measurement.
{"material": "amorphous SiO₂/largely crystalline HfO₂ with an oxide layer of 50% In and 50% Th", "family": "dipole layers between amorphous silica and largely crystalline hafnia", "design": {"dopant": "Th", "codopant": "In", "share": 50}, "added_cations_1e14_per_cm2": {"In": 3.63, "Th": 3.63}, "method": "Learned potentials made this structure. NEP89 quenched the two films, and PET-MAD relaxed them, and then, with every mass set to 25 u, melted the middle of the stack at 5000 K, held it at 3200 K for 4.5 ps, cooled it to 1400 K in 9 ps and then to 100 K, and relaxed it. r²SCAN at 500 eV (PAW, Γ point, dipole correction) then relaxed it for up to 12 steps, towards 0.12 eV/Å. Atoms tagged 0 stayed where the potentials put them, and those tagged 2 moved as one body. The undoped stacks' and crystalline oxides' values were calculated beforehand in the DFT code, with the same PAW files. A threshold shift is the vacuum step of a blank, which is the same stack with a layer of HfO₂, less this stack's.", "check_against_measurements": "This method missed its check: for six elements, differences between mean shifts were 0.32 V off, where 0.25 was allowed and predicting no change gives 0.44. That supports a large change's direction, and not its size. The other quantities are unchecked. No measured shift was compared for In. No measured shift was compared for Th.", "limits": "There is no silicon channel, gate metal or fixed charge, and the layer was put at the interface by hand. The potentials have no explicit long-range electrostatics. PET-MAD's energies favour large dipoles more than r²SCAN's do, so it probably exaggerates differences between layers. The slab's free faces can set its gap. The melt's height is fixed by an assumed volume for each oxide, which the added thickness mostly repeats.", "note": "This is one small glass. Its step scatters from glass to glass by 0.6 to 1.2 V, depending on the layer, so only the mean of many is a prediction. A state's shares are as the DFT code divides it among the atoms, and another division would give other shares.", "zero_of_the_shifts": "The blank only adds HfO₂ to HfO₂, which should shift nothing, yet its vacuum step lies 0.26 ± 0.05 V from that of the stack with no layer, for an unknown cause. So the zero of these shifts is unsure by about that much, and those from the blank were mostly more negative than the measured ones. This layer's mean shift is negative from the blank and positive from the stack with no layer, so the calculation doesn't show which way it moves a threshold.", "threshold_shift_of_all_cells_V": {"mean": -0.2, "standard_error": 0.065, "cells": 126, "mean_from_the_stack_with_no_layer": 0.063}, "r2SCAN": {"vacuum_step_hafnia_less_silica_eV": -1.097, "slab_gap_eV": 3.495, "highest_filled_state_shares": {"Si": 0.04, "O": 0.94, "Hf": 0.0, "Th": 0.0, "In": 0.01}, "lowest_empty_state_shares": {"Si": 0.46, "O": 0.52, "Hf": 0.0, "Th": 0.0, "In": 0.02}, "threshold_shift_V": -0.519, "largest_force_left_eV_per_angstrom": 0.103, "dopants": {"In": {"effective_coordination_number": 4.83, "oxygen_bond_angstrom": 2.126, "share_of_its_oxygens_on_Si": 0.56, "share_of_its_oxygens_on_Hf": 0.28}, "Th": {"effective_coordination_number": 5.72, "oxygen_bond_angstrom": 2.362, "share_of_its_oxygens_on_Si": 0.43, "share_of_its_oxygens_on_Hf": 0.52}}, "Si_O_Si_bridges": 39, "oxygens_on_one_Si": 17, "O_O_bonds": 0}, "structure_from_the_learned_potentials": {"cell_angstrom": [10.5, 10.5, 29.0], "elements": "Si O Si O O O O O O Si O O O O Si Si O Si O Si O O O O Si O Si Si O O Si O O Si Si Si O O O Si O Si O O O Si Si Si Si O O O O O O O O O O O Si Si O O Si O O Si O O O O Hf O O O O O O O O O O O Hf Hf Hf O Hf O O O O O Hf Hf O O Hf O Hf O O O Hf O O O O Hf Hf O O Hf O O O O Hf Hf O O Hf Hf O O Hf O O Hf O O O Hf Hf O O O Hf O Hf O Hf O O O Th In O O In Th O O O Th O O O In O O In Th O O", "tags": "1110101011001010111000011000011000001001101011011110011011100010000111001111212221121112122211122121222212112221222121112112111221111221122122221111111111111111111111", "positions_angstrom": [[4.534, 4.567, 15.451], [0.018, 1.052, 10.188], [1.808, 7.004, 13.091], [9.895, 1.526, 5.978], [2.327, 2.094, 10.176], [2.95, 8.216, 5.256], [3.384, 3.932, 14.498], [3.954, 6.67, 8.681], [5.831, 9.8, 12.106], [8.113, 0.782, 13.599], [7.539, 0.433, 5.21], [5.524, 9.154, 5.181], [1.116, 7.262, 11.645], [8.316, 4.594, 7.622], [7.859, 8.106, 13.241], [4.426, 3.384, 8.504], [3.876, 1.787, 12.313], [7.271, 4.459, 8.883], [0.363, 2.84, 12.122], [0.412, 2.685, 6.521], [1.203, 8.597, 7.167], [1.874, 0.763, 8.146], [1.94, 2.366, 6.105], [7.17, 5.959, 9.625], [7.998, 6.205, 11.031], [10.326, 4.081, 5.956], [7.068, 9.426, 5.651], [8.041, 10.284, 8.251], [0.317, 2.795, 8.15], [5.441, 8.507, 9.925], [0.069, 1.252, 11.827], [9.375, 7.399, 7.202], [2.1, 6.208, 6.75], [9.219, 7.242, 5.584], [4.06, 9.236, 5.911], [2.875, 1.327, 6.956], [9.811, 0.558, 18.188], [3.12, 4.274, 8.176], [8.546, 5.795, 5.259], [5.891, 10.021, 10.539], [6.484, 7.766, 14.077], [1.636, 7.568, 5.978], [7.769, 7.712, 11.64], [5.764, 4.244, 8.151], [7.82, 3.398, 9.948], [3.844, 1.813, 10.732], [8.265, 1.59, 6.087], [4.672, 8.033, 8.689], [0.433, 6.777, 10.304], [4.625, 3.069, 10.068], [7.315, 10.244, 9.725], [0.289, 7.352, 5.051], [3.415, 0.221, 5.912], [9.596, 5.929, 10.615], [1.174, 5.658, 13.75], [9.588, 9.929, 7.915], [7.635, 5.164, 12.183], [4.779, 6.146, 15.553], [8.169, 9.679, 13.49], [7.849, 1.303, 7.665], [10.303, 8.498, 7.965], [2.657, 5.803, 8.225], [1.508, 6.001, 9.339], [7.112, 9.356, 7.283], [8.732, 4.411, 6.078], [4.313, 8.902, 7.462], [8.168, 8.371, 5.05], [1.085, 1.735, 9.184], [8.936, 1.27, 12.23], [10.495, 8.113, 9.496], [4.19, 2.051, 7.601], [7.878, 3.098, 5.585], [4.394, 9.769, 18.565], [4.394, 6.015, 20.289], [1.256, 2.977, 19.047], [6.189, 6.041, 18.179], [0.854, 4.297, 23.949], [2.642, 5.666, 18.458], [4.356, 4.298, 23.949], [0.855, 9.547, 23.95], [9.607, 1.888, 21.94], [5.831, 3.699, 14.932], [7.947, 2.823, 17.156], [7.856, 9.546, 23.949], [7.769, 3.244, 15.225], [4.57, 4.721, 18.678], [6.249, 7.426, 19.731], [4.357, 9.546, 23.949], [2.634, 7.242, 19.76], [6.106, 9.864, 22.13], [6.104, 1.89, 21.94], [9.607, 9.863, 22.129], [7.846, 5.982, 20.25], [5.855, 8.605, 17.804], [0.738, 4.811, 18.447], [2.605, 8.396, 23.52], [4.352, 7.106, 23.887], [0.836, 5.979, 20.265], [9.607, 3.146, 23.522], [7.923, 8.537, 19.659], [4.356, 5.731, 22.419], [7.858, 4.297, 23.95], [7.858, 7.105, 23.89], [4.357, 1.856, 23.897], [9.475, 7.325, 19.871], [2.605, 4.615, 22.131], [4.469, 8.471, 20.07], [2.765, 8.542, 18.184], [9.607, 4.61, 22.127], [6.106, 3.146, 23.523], [9.607, 8.395, 23.521], [7.882, 1.183, 20.206], [0.856, 7.104, 23.894], [4.357, 0.484, 22.424], [2.6, 7.142, 21.936], [3.681, 9.938, 14.341], [0.857, 1.856, 23.895], [4.118, 3.124, 19.789], [7.93, 4.674, 18.149], [1.037, 9.863, 18.163], [2.608, 1.894, 21.942], [7.919, 5.263, 16.167], [9.737, 1.862, 19.707], [2.606, 3.148, 23.524], [0.88, 0.704, 20.309], [8.274, 8.259, 16.417], [2.621, 1.799, 19.83], [6.107, 4.614, 22.132], [6.107, 7.139, 21.938], [6.006, 1.94, 19.836], [9.621, 6.221, 18.157], [6.417, 3.744, 19.151], [4.258, 3.909, 16.926], [7.857, 0.481, 22.422], [0.855, 5.733, 22.42], [2.042, 1.568, 15.016], [9.283, 3.725, 14.076], [7.856, 1.855, 23.892], [0.857, 0.483, 22.423], [0.647, 8.454, 19.542], [7.858, 5.73, 22.42], [9.609, 7.139, 21.938], [6.106, 8.396, 23.52], [2.607, 9.867, 22.132], [6.893, 1.86, 13.533], [9.034, 7.226, 13.89], [4.552, 1.557, 14.401], [4.699, 8.484, 13.348], [9.453, 3.791, 19.176], [3.385, 7.079, 12.804], [6.533, 7.05, 16.169], [1.117, 3.527, 14.398], [0.556, 9.213, 16.383], [4.655, 0.497, 10.098], [5.864, 0.759, 18.271], [10.144, 6.992, 15.686], [2.709, 0.58, 18.211], [0.605, 4.801, 16.445], [0.842, 0.164, 12.656], [1.562, 10.094, 14.526], [4.357, 0.614, 20.309], [6.058, 0.355, 15.633], [8.698, 3.468, 11.876], [7.664, 10.442, 16.965], [8.722, 1.172, 15.075], [1.276, 8.062, 14.209]]}, "structure_after_r2SCAN": {"cell_angstrom": [10.5, 10.5, 29.0], "elements": "Si O Si O O O O O O Si O O O O Si Si O Si O Si O O O O Si O Si Si O O Si O O Si Si Si O O O Si O Si O O O Si Si Si Si O O O O O O O O O O O Si Si O O Si O O Si O O O O Hf O O O O O O O O O O O Hf Hf Hf O Hf O O O O O Hf Hf O O Hf O Hf O O O Hf O O O O Hf Hf O O Hf O O O O Hf Hf O O Hf Hf O O Hf O O Hf O O O Hf Hf O O O Hf O Hf O Hf O O O Th In O O In Th O O O Th O O O In O O In Th O O", "tags": "1110101011001010111000011000011000001001101011011110011011100010000111001111212221121112122211122121222212112221222121112112111221111221122122221111111111111111111111", "positions_angstrom": [[4.605, 4.632, 15.32], [0.043, 1.007, 10.144], [1.912, 7.042, 12.999], [9.895, 1.526, 5.978], [2.335, 2.119, 10.152], [2.95, 8.216, 5.256], [3.472, 4.001, 14.35], [3.954, 6.67, 8.681], [5.842, 9.893, 12.1], [8.159, 0.828, 13.51], [7.539, 0.433, 5.21], [5.524, 9.154, 5.181], [1.203, 7.297, 11.564], [8.316, 4.594, 7.622], [7.921, 8.157, 13.115], [4.426, 3.384, 8.504], [3.873, 1.782, 12.295], [7.264, 4.468, 8.87], [0.379, 2.888, 11.991], [0.412, 2.685, 6.521], [1.203, 8.597, 7.167], [1.874, 0.763, 8.146], [1.94, 2.366, 6.105], [7.188, 5.983, 9.572], [7.994, 6.238, 10.984], [10.326, 4.081, 5.956], [7.068, 9.426, 5.651], [8.041, 10.284, 8.251], [0.317, 2.795, 8.15], [5.387, 8.544, 9.949], [0.085, 1.291, 11.763], [9.375, 7.399, 7.202], [2.1, 6.208, 6.75], [9.219, 7.242, 5.584], [4.06, 9.236, 5.911], [2.875, 1.327, 6.956], [9.99, 0.633, 18.007], [3.12, 4.274, 8.176], [8.546, 5.795, 5.259], [5.88, 10.056, 10.526], [6.56, 7.789, 13.955], [1.636, 7.568, 5.978], [7.776, 7.771, 11.521], [5.764, 4.244, 8.151], [7.809, 3.402, 9.929], [3.846, 1.83, 10.717], [8.265, 1.59, 6.087], [4.65, 8.043, 8.706], [0.44, 6.779, 10.283], [4.624, 3.096, 10.074], [7.306, 10.25, 9.715], [0.289, 7.352, 5.051], [3.415, 0.221, 5.912], [9.607, 5.934, 10.624], [1.255, 5.711, 13.658], [9.588, 9.929, 7.915], [7.598, 5.207, 12.131], [4.831, 6.21, 15.479], [8.215, 9.728, 13.386], [7.849, 1.303, 7.665], [10.303, 8.498, 7.965], [2.657, 5.803, 8.225], [1.483, 5.982, 9.308], [7.112, 9.356, 7.283], [8.732, 4.411, 6.078], [4.313, 8.902, 7.462], [8.168, 8.371, 5.05], [1.094, 1.742, 9.172], [8.959, 1.313, 12.139], [10.484, 8.115, 9.492], [4.19, 2.051, 7.601], [7.878, 3.098, 5.585], [4.584, 9.84, 18.364], [4.59, 6.096, 20.09], [1.441, 3.039, 18.856], [6.362, 6.099, 17.999], [1.061, 4.395, 23.744], [2.823, 5.756, 18.268], [4.563, 4.396, 23.744], [1.062, 9.645, 23.744], [9.814, 1.986, 21.734], [5.929, 3.789, 14.84], [8.116, 2.91, 17.014], [8.063, 9.644, 23.743], [7.867, 3.324, 15.096], [4.749, 4.787, 18.496], [6.438, 7.503, 19.526], [4.564, 9.644, 23.744], [2.818, 7.32, 19.557], [6.313, 9.961, 21.924], [6.311, 1.988, 21.734], [9.814, 9.961, 21.923], [8.044, 6.065, 20.049], [6.033, 8.651, 17.615], [0.934, 4.865, 18.256], [2.812, 8.494, 23.315], [4.559, 7.204, 23.682], [1.028, 6.058, 20.071], [9.814, 3.244, 23.316], [8.127, 8.605, 19.411], [4.563, 5.829, 22.214], [8.065, 4.395, 23.744], [8.065, 7.202, 23.684], [4.564, 1.954, 23.691], [9.676, 7.394, 19.663], [2.812, 4.713, 21.926], [4.666, 8.555, 19.875], [2.945, 8.624, 17.999], [9.814, 4.708, 21.922], [6.313, 3.244, 23.317], [9.814, 8.493, 23.315], [8.085, 1.26, 20.019], [1.063, 7.202, 23.688], [4.564, 0.582, 22.218], [2.807, 7.24, 21.73], [3.765, 9.971, 14.365], [1.064, 1.954, 23.69], [4.318, 3.197, 19.61], [8.118, 4.738, 17.984], [1.224, 9.952, 18.003], [2.815, 1.992, 21.736], [8.063, 5.336, 15.999], [9.937, 1.941, 19.508], [2.813, 3.246, 23.319], [1.087, 0.771, 20.1], [8.41, 8.273, 16.227], [2.826, 1.876, 19.621], [6.314, 4.712, 21.926], [6.314, 7.237, 21.732], [6.208, 2.007, 19.631], [9.825, 6.29, 17.959], [6.6, 3.818, 18.969], [4.333, 3.928, 16.783], [8.064, 0.579, 22.217], [1.062, 5.831, 22.214], [2.179, 1.629, 14.965], [9.366, 3.803, 13.94], [8.063, 1.952, 23.686], [1.064, 0.581, 22.217], [0.84, 8.537, 19.372], [8.065, 5.828, 22.215], [9.816, 7.237, 21.732], [6.313, 8.494, 23.314], [2.814, 9.965, 21.927], [6.972, 1.947, 13.444], [9.128, 7.286, 13.7], [4.663, 1.596, 14.35], [4.747, 8.531, 13.324], [9.65, 3.869, 19.005], [3.487, 7.106, 12.714], [6.646, 7.077, 16.008], [1.225, 3.548, 14.255], [0.652, 9.282, 16.263], [4.65, 0.526, 10.062], [6.082, 0.8, 18.091], [10.247, 7.01, 15.497], [2.91, 0.663, 18.002], [0.733, 4.791, 16.274], [0.868, 0.258, 12.65], [1.655, 10.163, 14.471], [4.553, 0.687, 20.105], [6.235, 0.395, 15.474], [8.725, 3.534, 11.816], [7.862, 10.428, 16.807], [8.843, 1.216, 14.951], [1.39, 8.127, 14.094]]}, "run_times": ["melt and quench of 2 cells with the learned potential PET-MAD, 64 runs (166 atoms): 2,127 to 7,478 s each on 4 vCPUs (AMD EPYC, Intel Xeon).", "r²SCAN relaxation, 128 runs (166 atoms): 109 to 1,569 s each on 16 vCPUs (AMD EPYC, Intel Xeon).", "HSE06 single point, 4 runs (166 atoms): 486 to 1,029 s each on 16 vCPUs (AMD EPYC, Intel Xeon)."]}